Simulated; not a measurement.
{"formula": "In3UCl7", "space_group": "Cm", "property": "effective masses", "method": {"name": "r²SCAN+U without spin–orbit coupling or phonons, as the bare bands' conductivity masses, averaged over each edge's carriers at 300 K", "program": "The DFT code and BoltzTraP2 26.3.1", "known_error": "We have no test on magnets or on bands as narrow as its electrons', whose masses depend strongly on the functional and the U, and whose real carriers often hop as small polarons."}, "notes": ["A carrier's mass is the harmonic mean over directions.", "The distance to the next band is the least at one k-point, among the states within 0.1 eV of the edge.", "A density-of-states mass is that of one band with both spins which would hold as many carriers.", "The moments are held in their order, which a real crystal may have lost at 300 K. Another order, even of nearly the same energy, can halve or double a heavy mass.", "These masses can depend strongly on the U, and with the same U two codes differed by a quarter in one of our tests. Real carriers in such a crystal may hop as small polarons, which are left out.", "In reality an actinide's 5f bands are much changed by spin–orbit coupling and by correlation, which are left out, so the figures for any edge that is made of them are only a rough guide.", "Coordinates of k are in the reciprocal axes of the conventional cell.", "The remaining notes are on the crystal's structure and ground state.", "The ground state's moments on uranium are the spins alone, without the orbital moments that spin–orbit coupling brings. The real moments on uranium, and their order, may be quite different, or they may vanish.", "In our tests on UO₂, CeO₂ and CeF₃, the gap in r²SCAN+U was about 1 to 3 eV too narrow (against the measured gaps in Chen and Kaltsoyannis, J. Phys. Chem. C 126, 11426, 2022; Lukens et al., Chemical Science, 2023; and Itoh et al., Journal of Luminescence, 2009).", "r²SCAN+U can choose the wrong magnetic order, or give one to a crystal that really has none."], "caution": "Some of these results are doubtful; see the notes after them.", "structure": {"cell": {"a": 11.015, "b": 9.301, "c": 8.614, "beta": 126.89}, "sites": [["In", "2a", 0, 0, 0], ["In", "4b", 0.1092, 0.2041, 0.6061], ["U", "2a", 0.5757, 0, 0.1572], ["Cl", "2a", 0.3033, 0, 0.0663], ["Cl", "2a", 0.6443, 0, 0.5422], ["Cl", "2a", 0.8302, 0, 0.1971], ["Cl", "4b", 0.1689, 0.2304, 0.3171], ["Cl", "4b", 0.4483, 0.1797, 0.8456]], "relaxed_in": "r²SCAN+U (U = 1 eV on uranium)", "starting_structure": "a calculated one from the Alexandria database"}, "values": {"electron_mass_mₑ": 6.2, "electron_masses_by_direction_mₑ": {"at 5° from a": 2.7, "at 5° from the normal to the ab plane": 15, "along b": 22}, "electron_density_of_states_mass_mₑ": 3.7, "effective_density_of_conduction_states_at_300_K_per_cm3": 1.8e+20, "conduction_bottom_at": "zone-boundary point k = (0, 1, 0)", "distance_to_the_next_conduction_band_of_its_spin_eV": 0.14, "distance_to_the_conduction_bottom_of_the_other_spin_eV": 1.06, "hole_mass_mₑ": 1.0, "hole_masses_by_direction_mₑ": {"along b": 0.72, "at 18° from the normal to the ab plane": 1.1, "at 18° from a": 1.5}, "hole_density_of_states_mass_mₑ": 0.63, "effective_density_of_valence_states_at_300_K_per_cm3": 1.3e+19, "valence_top_at": "Γ", "distance_to_the_next_valence_band_of_its_spin_eV": 0.37, "distance_to_the_valence_top_of_the_other_spin_eV": 0.19}, "ground_state": {"method": "r²SCAN+U", "program": "dft", "energy_above_hull_meV_per_atom": 61, "magnetic_order": "ferromagnetic", "kind_of_order_is_decided_in_this_method": false}, "notes_on_the_results": {"notes": ["The gap of these bands, 1.06 eV, is well under HSE06's, 2.09, so their edges may be other states than the real ones, or have other shapes.", "The remaining notes are on the crystal's structure and ground state.", "The magnetic order is undecided, since the lowest states are too close to rank with confidence. The spins lie 7.2 Å or more apart and hardly couple, so they would be paramagnetic at all but the lowest temperatures.", "The gap depends on the order: in r²SCAN+U and on the same k-points, another state, with opposed spins and no net moment, has a gap that is 0.14 eV wider."]}, "run_times": {"this_property": ["r²SCAN+U single point with band energies, 5 runs (11 atoms, 128 k-points, spin-polarised): from 1.8 min (bands at 48 k-points) to 4.3 min (bands at 320 k-points) on 16 vCPUs (Intel Xeon), summing to 15 min.", "BoltzTraP2, band interpolation and Boltzmann transport (11 atoms, 6 bands, 490 irreducible k-points): 7 s on 4 vCPUs (Intel Xeon).", "Together these used 4.0 vCPU-hours."]}}